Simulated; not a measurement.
{"formula": "Ba2Co2P2N", "space_group": "C2/m", "property": "magnetic ground state among collinear orders", "method": {"name": "r²SCAN", "program": "dft", "known_error": "On metals of V to Ni other than oxides and halides in our tests, it told rightly whether a magnet has a net moment or is an antiferromagnet in 82 of 96, made strong magnets' net moments 14% too large on average, and gave moments to 13 of 22 that have no magnetic order. Its competing phases and elements may have used any of our builds. Put on one zero, their energies agreed within 0.13 meV per atom in nine of ten, but about one magnetic run in fifty ended in another state."}, "notes": ["The moments are spins alone, and a site's is that within a sphere whose radius is about 0.4 of its atom's shortest bond.", "Plain r²SCAN's moments in the antiferromagnetic metals that we tested were about right where the measured ones are large, but 1 to 2 μB too high where those are about 2 μB or less. Plain r²SCAN also gives moments, small or large, to many metals that have no magnetic order.", "r²SCAN puts the magnetic metals Cr, Fe and Co too low in energy beside many of their compounds, so this crystal's energy above the hull may be too high."], "caution": "Some of these results are doubtful; see the notes after them.", "structure": {"cell": {"a": 11.171, "b": 3.903, "c": 7.383, "beta": 122.45}, "sites": [["Ba", "4i", 0.4429, 0, 0.6838], ["Co", "4i", 0.1769, 0, 0.055], ["P", "4i", 0.2048, 0, 0.7778], ["N", "2a", 0, 0, 0]], "relaxed_in": "r²SCAN", "starting_structure": "a calculated one from the Alexandria database"}, "values": {"magnetic_order": "antiferromagnetic", "kind_of_order_is_decided_in_this_method": true, "net_moment_μB_per_formula_unit": 0.0, "site_moments_μB": {"Co": [1.17, -1.17], "P": [0.04, -0.04]}, "list_of_orders": [{"order": "the ground state's order (spins opposed in none of the Co–Co pairs at 2.93 Å, all at 3.58 Å and all at 6.17 Å)", "energy_meV_per_magnetic_atom": -52}, {"order": "spins opposed in none of the Co–Co pairs at 2.93 Å, all at 3.58 Å and none at 6.17 Å", "energy_meV_per_magnetic_atom": -52}, {"order": "spins opposed in half of the Co–Co pairs at 2.93 Å, all at 3.58 Å and half at 6.17 Å", "energy_meV_per_magnetic_atom": -43}, {"order": "spins opposed in all of the Co–Co pairs at 2.93 Å, all at 3.58 Å and all at 6.17 Å", "energy_meV_per_magnetic_atom": -19.3}, {"order": "parallel spins (0.6 μB on Co)", "energy_meV_per_magnetic_atom": 0}]}, "ground_state": {"method": "r²SCAN", "program": "dft", "energy_above_hull_meV_per_atom": 109}, "notes_on_the_results": {"notes": ["By their coarse meshes of k-points, the list's energies can be several meV off.", "Spins are parallel out to 2.93 Å, and opposed in all of the Co–Co pairs at 3.58 Å and in none at 3.90 Å. The pairs that N bridges at over 140° are Co–N–Co at 3.58 Å (180°), all opposed.", "This is the lowest state found from 21 collinear starts. The list's distances and energies, per Co, are from rougher runs with fewer k-points, on one structure close to the final one. With the two compared states relaxed and with the full k-points, this state lies 37 meV per Co below parallel spins. The list leaves out further states, from +1.9 up.", "Parallel spins gain 16.4 meV per Co over the state without moments, to which they first led, when they are relaxed from the opposed order's symmetrised structure and larger moments. That shifts atoms by up to 0.07 Å, and the gain includes any tilts or other moves that come with it. The comparison of the orders is with that state."]}}